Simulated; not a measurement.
{"material": "amorphous SiO₂/largely crystalline HfO₂ with an oxide layer of 75% Ce and 25% Eu", "family": "dipole layers between amorphous silica and largely crystalline hafnia", "design": {"dopant": "Eu", "codopant": "Ce", "share": 75}, "added_cations_1e14_per_cm2": {"Ce": 5.44, "Eu": 1.81}, "method": "Learned potentials made this structure. NEP89 quenched the two films, and PET-MAD relaxed them, and then, with every mass set to 25 u, melted the middle of the stack at 5000 K, held it at 3200 K for 4.5 ps, cooled it to 1400 K in 9 ps and then to 100 K, and relaxed it. r²SCAN in VASP at 420 eV (PAW, Γ point, dipole correction) then relaxed it for up to 12 steps, towards 0.12 eV/Å. Atoms tagged 0 stayed where the potentials put them, and those tagged 2 moved as one body. A threshold shift is the vacuum step of a blank, which is the same stack with a layer of HfO₂, less this stack's. The learned potential is poor for open 4f shells, so it melted Y in place of Eu, and only the DFT relaxation tells the two apart. There Eu is trivalent, with its 4f electrons held in the core, so their levels are left out of the gap. Our DFT code has no PAW file of Eu, Gd or Yb with 4f in the core, so VASP calculated these cells. The undoped ones are our DFT code's.", "check_against_measurements": "This method missed its check: for six elements, differences between mean shifts were 0.32 V off, where 0.25 was allowed and predicting no change gives 0.44. That supports a large change's direction, and not its size. The other quantities are unchecked. No measured shift was compared for Ce. No measured shift was compared for Eu.", "limits": "There is no silicon channel, gate metal or fixed charge, and the layer was put at the interface by hand. The potentials have no explicit long-range electrostatics. PET-MAD's energies favour large dipoles more than r²SCAN's do, so it probably exaggerates differences between layers. The slab's free faces can set its gap. The melt's height is fixed by an assumed volume for each oxide, which the added thickness mostly repeats.", "note": "This is one small glass. Its step scatters from glass to glass by 0.6 to 1.2 V, depending on the layer, so only the mean of many is a prediction. A state's shares are of its weight inside VASP's PAW spheres, and another division would give other shares.", "zero_of_the_shifts": "The blank only adds HfO₂ to HfO₂, which should shift nothing, yet its vacuum step lies 0.26 ± 0.05 V from that of the stack with no layer, for an unknown cause. So the zero of these shifts is unsure by about that much, and those from the blank were mostly more negative than the measured ones.", "threshold_shift_of_all_cells_V": {"mean": -0.483, "standard_error": 0.062, "cells": 123, "mean_from_the_stack_with_no_layer": -0.203}, "r2SCAN": {"vacuum_step_hafnia_less_silica_eV": -1.528, "slab_gap_eV": 0.992, "highest_filled_state_shares": {"Si": 0.0, "O": 0.96, "Hf": 0.01, "Ce": 0.03, "Eu": 0.01}, "lowest_empty_state_shares": {"Si": 0.0, "O": 0.01, "Hf": 0.0, "Ce": 0.99, "Eu": 0.0}, "threshold_shift_V": -0.073, "largest_force_left_eV_per_angstrom": 1.571, "dopants": {"Ce": {"effective_coordination_number": 4.49, "oxygen_bond_angstrom": 2.201, "share_of_its_oxygens_on_Si": 0.43, "share_of_its_oxygens_on_Hf": 0.48}, "Eu": {"effective_coordination_number": 5.88, "oxygen_bond_angstrom": 2.345, "share_of_its_oxygens_on_Si": 0.62, "share_of_its_oxygens_on_Hf": 0.23}}, "Si_O_Si_bridges": 39, "oxygens_on_one_Si": 18, "O_O_bonds": 0}, "structure_from_the_learned_potentials": {"cell_angstrom": [10.5, 10.5, 29.0], "elements": "Si Si Si Si O Si O O O O O O O O Si O Si O O O O Si Si O Si O Si Si O Si O Si O O Si O O Si Si O Si O O O Si O Si O O O O O O O O Si O O O Si O O O O O O Si O O O Si O O O O Hf Hf Hf O O Hf O Hf O Hf O O Hf O O Hf Hf O O Hf Hf O O Hf Hf O O O O Hf O O Hf O Hf O O Hf O O O O O O O Hf O O O O Hf Hf O O O O O Hf Hf O O O O O O O O Hf Hf Ce Ce O O O O O Ce Ce O O Ce O O Eu O O Eu O O Ce O O", "tags": "10110101010010101001100110010000001010010001110011011111001011010101111012222222211112211112212111111122111221212121221211121121221112221212222211111111111111111111111", "positions_angstrom": [[6.125, 7.448, 12.288], [0.029, 0.477, 6.028], [2.78, 10.023, 11.358], [1.935, 2.133, 9.781], [0.359, 4.674, 5.389], [9.382, 2.588, 10.775], [9.82, 3.483, 7.411], [8.744, 1.238, 11.332], [0.684, 6.24, 7.599], [6.649, 8.936, 11.948], [0.181, 1.954, 5.377], [3.672, 9.9, 7.68], [10.475, 7.48, 9.898], [10.15, 7.222, 5.4], [4.467, 3.805, 9.366], [7.643, 7.976, 5.478], [10.369, 6.11, 9.039], [6.54, 6.491, 7.276], [8.519, 3.264, 5.108], [2.91, 3.462, 9.872], [2.319, 5.829, 11.764], [5.299, 6.483, 8.288], [2.772, 0.63, 7.079], [1.501, 9.105, 11.768], [0.209, 8.803, 10.817], [7.267, 3.893, 7.33], [9.726, 9.904, 8.549], [8.035, 3.222, 14.957], [4.418, 3.445, 7.78], [9.18, 8.419, 5.905], [9.658, 9.838, 5.229], [4.358, 3.107, 6.209], [4.987, 6.878, 5.197], [2.139, 1.494, 8.307], [0.62, 3.442, 14.282], [1.559, 10.446, 6.237], [4.58, 7.201, 11.894], [0.732, 6.16, 5.969], [6.57, 6.749, 5.688], [5.253, 7.991, 8.875], [3.713, 6.039, 5.86], [9.44, 8.628, 7.524], [3.912, 6.239, 7.464], [1.166, 2.037, 14.888], [4.544, 9.452, 9.011], [5.381, 3.073, 10.457], [8.556, 4.02, 8.285], [9.779, 0.637, 7.473], [6.167, 7.453, 13.961], [1.03, 3.794, 12.715], [2.232, 6.563, 5.467], [0.387, 2.386, 10.148], [5.188, 5.326, 9.434], [9.546, 3.622, 14.564], [8.335, 3.066, 9.546], [0.819, 5.177, 11.807], [7.074, 5.351, 5.037], [8.817, 5.601, 8.608], [7.259, 6.367, 11.895], [9.993, 3.36, 5.8], [0.435, 5.074, 10.19], [2.523, 1.119, 10.957], [3.708, 4.437, 5.512], [0.446, 9.895, 9.601], [3.584, 1.677, 6.12], [9.082, 3.801, 11.78], [7.146, 3.866, 5.706], [4.584, 4.694, 12.728], [3.384, 9.238, 10.116], [8.362, 9.957, 9.397], [3.659, 6.017, 12.633], [5.812, 2.971, 5.476], [10.38, 6.224, 12.644], [0.77, 6.606, 23.91], [7.774, 6.606, 23.903], [4.273, 10.487, 22.432], [6.023, 2.652, 23.533], [7.773, 10.489, 22.434], [6.023, 4.122, 22.14], [9.525, 6.65, 21.947], [9.522, 2.651, 23.539], [6.964, 3.906, 13.948], [4.782, 9.236, 17.675], [7.601, 4.001, 16.341], [9.341, 7.584, 16.8], [6.024, 6.65, 21.947], [9.524, 4.122, 22.149], [7.881, 4.253, 18.33], [9.088, 0.332, 17.99], [4.251, 5.302, 20.273], [7.726, 10.491, 16.331], [7.774, 5.237, 22.43], [7.769, 3.799, 23.96], [0.765, 5.436, 20.268], [0.773, 5.239, 22.435], [7.158, 0.064, 10.861], [4.352, 7.674, 16.396], [5.734, 9.969, 15.812], [9.803, 1.5, 19.763], [2.501, 0.933, 19.54], [1.739, 1.469, 17.552], [7.852, 5.273, 20.232], [2.52, 1.402, 21.95], [2.522, 9.375, 22.149], [7.936, 9.317, 19.123], [0.734, 0.102, 20.236], [8.496, 6.608, 15.252], [0.771, 10.489, 22.436], [6.025, 1.399, 21.95], [5.94, 6.424, 19.799], [2.519, 6.653, 21.952], [9.229, 9.389, 15.516], [4.273, 5.238, 22.431], [6.51, 3.08, 19.085], [4.275, 6.604, 23.905], [9.355, 3.074, 18.768], [9.522, 9.374, 22.144], [4.274, 3.797, 23.958], [2.985, 9.9, 18.086], [6.024, 9.371, 22.143], [5.762, 1.486, 19.818], [7.837, 0.484, 20.335], [7.71, 7.708, 20.192], [0.772, 1.356, 23.91], [7.904, 1.644, 15.294], [9.543, 6.575, 19.856], [2.523, 2.651, 23.536], [2.391, 4.724, 17.807], [7.771, 9.048, 23.96], [0.77, 9.049, 23.961], [7.526, 8.556, 17.309], [4.259, 0.165, 20.333], [2.447, 4.219, 19.693], [2.522, 7.901, 23.537], [4.274, 9.046, 23.959], [0.773, 3.799, 23.963], [9.763, 8.309, 18.815], [7.773, 1.356, 23.909], [6.366, 5.769, 17.927], [4.272, 1.355, 23.904], [2.523, 4.124, 22.146], [9.522, 1.402, 21.953], [6.023, 7.9, 23.533], [9.522, 7.9, 23.533], [4.362, 2.211, 12.617], [1.067, 10.33, 16.421], [6.265, 0.163, 18.288], [5.605, 0.026, 9.558], [3.769, 10.225, 12.618], [1.2, 2.606, 19.89], [5.256, 8.132, 19.196], [2.473, 6.298, 16.159], [8.892, 7.503, 13.351], [3.826, 2.523, 19.366], [2.594, 9.746, 15.251], [4.376, 8.976, 14.368], [0.827, 7.745, 16.437], [4.046, 2.152, 14.558], [2.808, 2.957, 16.202], [6.171, 1.396, 12.24], [4.295, 4.808, 15.928], [6.948, 4.166, 11.747], [1.503, 4.53, 15.179], [3.284, 6.79, 14.052], [6.079, 5.691, 15.676], [9.246, 5.889, 17.973], [9.474, 8.897, 11.852]]}, "structure_after_r2SCAN": {"cell_angstrom": [10.5, 10.5, 29.0], "elements": "Si Si Si Si O Si O O O O O O O O Si O Si O O O O Si Si O Si O Si Si O Si O Si O O Si O O Si Si O Si O O O Si O Si O O O O O O O O Si O O O Si O O O O O O Si O O O Si O O O O Hf Hf Hf O O Hf O Hf O Hf O O Hf O O Hf Hf O O Hf Hf O O Hf Hf O O O O Hf O O Hf O Hf O O Hf O O O O O O O Hf O O O O Hf Hf O O O O O Hf Hf O O O O O O O O Hf Hf Ce Ce O O O O O Ce Ce O O Ce O O Eu O O Eu O O Ce O O", "tags": "10110101010010101001100110010000001010010001110011011111001011010101111012222222211112211112212111111122111221212121221211121121221112221212222211111111111111111111111", "positions_angstrom": [[6.168, 7.442, 12.123], [0.029, 0.477, 6.028], [2.79, 10.051, 11.325], [1.944, 2.143, 9.765], [0.359, 4.674, 5.389], [9.429, 2.588, 10.767], [9.82, 3.483, 7.411], [8.729, 1.281, 11.337], [0.684, 6.24, 7.599], [6.649, 8.956, 11.871], [0.181, 1.954, 5.377], [3.672, 9.9, 7.68], [10.497, 7.442, 9.908], [10.15, 7.222, 5.4], [4.451, 3.794, 9.352], [7.643, 7.976, 5.478], [10.384, 6.087, 9.027], [6.54, 6.491, 7.276], [8.519, 3.264, 5.108], [2.898, 3.474, 9.858], [2.407, 5.671, 11.638], [5.299, 6.483, 8.288], [2.772, 0.63, 7.079], [1.536, 9.104, 11.748], [0.261, 8.781, 10.779], [7.267, 3.893, 7.33], [9.726, 9.904, 8.549], [8.117, 3.037, 14.748], [4.418, 3.445, 7.78], [9.18, 8.419, 5.905], [9.658, 9.838, 5.229], [4.358, 3.107, 6.209], [4.987, 6.878, 5.197], [2.139, 1.494, 8.307], [0.735, 3.296, 14.225], [1.559, 10.446, 6.237], [4.623, 7.175, 11.711], [0.732, 6.16, 5.969], [6.57, 6.749, 5.688], [5.257, 7.99, 8.872], [3.713, 6.039, 5.86], [9.44, 8.628, 7.524], [3.912, 6.239, 7.464], [1.224, 1.844, 14.818], [4.56, 9.456, 8.99], [5.36, 3.001, 10.402], [8.556, 4.02, 8.285], [9.779, 0.637, 7.473], [6.184, 7.351, 13.788], [1.143, 3.684, 12.666], [2.232, 6.563, 5.467], [0.387, 2.358, 10.093], [5.219, 5.302, 9.43], [9.658, 3.467, 14.496], [8.323, 3.098, 9.577], [0.868, 5.07, 11.748], [7.074, 5.351, 5.037], [8.817, 5.601, 8.608], [7.31, 6.395, 11.682], [9.993, 3.36, 5.8], [0.474, 5.032, 10.134], [2.514, 1.134, 10.946], [3.708, 4.437, 5.512], [0.478, 9.863, 9.563], [3.584, 1.677, 6.12], [9.246, 3.853, 11.734], [7.146, 3.866, 5.706], [4.751, 4.707, 12.669], [3.411, 9.254, 10.105], [8.386, 9.973, 9.423], [3.748, 5.962, 12.458], [5.812, 2.971, 5.476], [10.535, 6.183, 12.612], [1.08, 6.52, 23.566], [8.084, 6.519, 23.559], [4.583, 10.4, 22.088], [6.332, 2.565, 23.189], [8.083, 10.402, 22.09], [6.333, 4.036, 21.796], [9.835, 6.564, 21.603], [9.832, 2.565, 23.196], [7.076, 3.778, 13.735], [4.939, 9.243, 17.452], [7.589, 3.776, 16.12], [9.387, 7.271, 16.483], [6.334, 6.563, 21.603], [9.834, 4.036, 21.805], [7.907, 4.134, 18.073], [9.387, 0.029, 17.365], [4.536, 5.195, 19.959], [7.82, 10.229, 15.915], [8.083, 5.15, 22.086], [8.079, 3.713, 23.616], [0.984, 5.376, 19.962], [1.083, 5.152, 22.092], [7.142, 0.099, 10.829], [4.317, 7.738, 16.208], [5.819, 9.825, 15.566], [10.326, 1.517, 19.395], [2.754, 0.938, 19.289], [1.286, 1.315, 17.606], [8.078, 5.157, 19.926], [2.83, 1.316, 21.606], [2.832, 9.288, 21.805], [8.406, 9.211, 18.728], [1.068, -0.052, 19.946], [8.45, 6.32, 15.0], [1.081, 10.403, 22.092], [6.335, 1.313, 21.606], [6.152, 6.444, 19.472], [2.829, 6.567, 21.608], [9.12, 9.032, 14.946], [4.583, 5.151, 22.087], [6.503, 2.952, 18.827], [4.584, 6.517, 23.562], [9.261, 2.772, 18.335], [9.832, 9.287, 21.8], [4.584, 3.71, 23.614], [3.272, 10.205, 17.696], [6.334, 9.285, 21.799], [6.333, 1.209, 19.507], [8.243, 0.351, 19.965], [7.921, 7.63, 19.761], [1.082, 1.27, 23.567], [7.987, 1.441, 14.975], [9.764, 6.395, 19.533], [2.833, 2.564, 23.192], [2.401, 4.985, 17.648], [8.081, 8.961, 23.616], [1.08, 8.962, 23.617], [7.736, 8.357, 17.037], [4.612, 0.306, 19.951], [2.7, 4.274, 19.453], [2.832, 7.815, 23.193], [4.583, 8.96, 23.616], [1.083, 3.713, 23.619], [10.068, 8.063, 18.434], [8.083, 1.27, 23.565], [6.534, 5.719, 17.618], [4.582, 1.268, 23.561], [2.833, 4.037, 21.803], [9.832, 1.316, 21.609], [6.333, 7.813, 23.189], [9.832, 7.814, 23.189], [4.396, 2.202, 12.647], [0.954, 10.374, 16.089], [6.643, -0.069, 17.956], [5.629, 0.033, 9.517], [3.803, 10.266, 12.568], [1.356, 2.633, 19.804], [5.219, 8.033, 18.931], [2.518, 6.292, 15.93], [8.944, 7.447, 13.191], [3.605, 2.613, 18.488], [2.518, 9.606, 15.019], [4.369, 8.88, 14.199], [0.777, 7.6, 15.972], [4.112, 2.168, 14.615], [2.933, 2.9, 16.375], [6.19, 1.362, 12.21], [4.343, 4.789, 15.809], [7.014, 4.161, 11.502], [1.598, 4.359, 15.14], [3.358, 6.722, 13.867], [6.178, 5.491, 15.328], [9.398, 5.647, 17.668], [9.511, 8.907, 11.797]]}, "run_times": ["melt and quench of 2 cells with the learned potential PET-MAD, 64 runs (167 atoms): 2,068 to 5,262 s each on 4 vCPUs (AMD EPYC, Intel Xeon).", "r²SCAN relaxation in VASP, 128 runs (167 atoms): 1,281 to 13,931 s each on 16 vCPUs (AMD EPYC, Intel Xeon).", "HSE06 single point in VASP, 4 runs (167 atoms): 1,666 to 3,541 s each on 16 vCPUs (AMD EPYC, Intel Xeon)."]}